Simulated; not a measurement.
{"defect": "Sn in place of Ga", "place": "1.1 Å into the amorphous InGaZnO₄ from interface 2, amorphous InGaZnO₄ over amorphous Al₂O₃", "stack": "amorphous Al₂O₃ on amorphous InGaZnO₄", "series": ["Sn on the Ga site of amorphous InGaZnO₄ in a stack of amorphous Al₂O₃ on amorphous InGaZnO₄, by its depth at interface 2, amorphous InGaZnO₄ over amorphous Al₂O₃"], "model": "The clean cell has 270 atoms and is 11.0 × 11.0 Å in the plane. It repeats 14 Å of amorphous InGaZnO₄ and 11 Å of amorphous Al₂O₃, with no vacuum. The periodic stack has 14 Å of amorphous InGaZnO₄ and 11 Å of amorphous Al₂O₃, with two abrupt interfaces and no hydrogen. Both glasses were melted and quenched together, with walls to keep their cations from mixing, on the learned potential NEP89, and then annealed on the learned potential PET-MAD, while a restraint kept the layers from polarising along the normal. This one was chosen from 8 that r²SCAN relaxed, by their energies, gaps, built-in fields and odd coordinations. r²SCAN aged it by keeping whichever of 630 local disturbances lowered it, and relaxed its atoms and its period at a fixed area. The disorder of so small a cell leaves a built-in field of about 0.4 V/nm in the amorphous InGaZnO₄, in r²SCAN. It is one model of many possible local structures.", "method": "Plane-wave PAW DFT in our DFT code, with waves that fade out about a cutoff of 510 eV and end at 561, the one k-point (¼, ¼, ¼) and 0.01 eV of Gaussian smearing. The meta-GGA r²SCAN and the screened hybrid HSE06 each relaxed all the atoms, at a fixed lattice. The learned potential PET-MAD, which knows no charge, relaxed 71 starts near this site and proposed 11 forms. Rough neutral single points, and then the relaxed states' orbitals, suggested which charges could be stable with the Fermi level between about -0.1 and 4.2 eV on HSE06's scale below. No charge past ±4 was tried, nor past ±2 in a cell that differs from the clean one only by an O atom or an added H. r²SCAN relaxed the likeliest forms, and some that were built by rule, with the charge +1 or 0. In each charge that it held, it also relaxed any new form among the lowest two that another learned potential found from those forms and 32 or more distortions. That search had two rounds, whose starts and forms are counted together, repeats included. The second had more and other distortions, and handed up to twice as many forms to r²SCAN. HSE06 relaxed the lowest of them and further starts, with the charge +1 or 0. Each charge's lowest state was then solved again, in every functional, with a free spin and a search for lower electronic states. A charge counts only if it stays at the defect. Its periodic images are removed by this study's own solution of Komsa and Pasquarello's model, with a Gaussian charge and a fitted dipole between layers of calculated permittivity, lined up at the far atoms. As a check, HSE06 relaxed each state again in a cell of twice the area, without that search. A layer's band edges are calculated apart, in the same functional on a k-mesh, and lined up by the potential at its inner atoms. They are the bulk material's, and lack a thin layer's confinement, though a monolayer's are those of the lone sheet. A crystal's have r²SCAN's shift from spin–orbit coupling, which nothing else has, and a glass's lie in the tails of its bands. No energy has vibrations or temperature.", "known_errors": "Against 10 measured levels of dangling bonds at Si and SiC under SiO₂, HSE06 was 0.58 eV off on average (28% of the gap). That failed our check, as it did no better between like cases than predicting no change. On Si its +1/0 levels were on average 0.31 eV too low (28%), and its 0/−1 levels 0.13 eV too high (12%). On SiC those of a C adatom over a second-layer C, which may not be the measured centre, were 2.01 eV too high (62%). Against 46 measured levels of main-group defects in bulk crystals, placed in the middle of such stacks' channels, HSE06 gave a value for 43, and was 0.13 eV off on average (7% of the gap). That missed our marks, but beat predicting no change between like cases. Against 24 measured levels of transition metals placed likewise, HSE06 was 0.18 eV off on average (13% of the gap). That passed our check. Against 9 measured levels in insulators, which are less surely assigned, HSE06 gave a value for 7, and was 0.54 eV off on average (8% of the insulator's calculated gap), mostly too low. That missed our marks, but beat predicting no change between like cases. Against 36 measured valence offsets at insulators, HSE06 was 0.73 eV off on average (36% of their size), mostly too low. That missed our marks, but beat predicting no change between like cases. HSE06's isotropic hyperfine couplings were a median of 22% from 9 measured ones. That missed our marks, but beat predicting no change between like cases. This stack's HSE06 barrier for holes from amorphous InGaZnO₄ into amorphous Al₂O₃, as a mean over its interfaces, is 1.21 eV (127%) under one laboratory's measurement, and has the opposite sign, so which side's band edge is the higher is probably wrong here. A 4×4 k-mesh moved r²SCAN's formation energies of seven defects by up to 0.03 eV (about 1%) in a stack on Si that is 12 Å wide, and a Si vacancy's by 0.18 eV (about 5%) in one of 11 Å. The search for forms had one round unless the method says two, and it can miss a lower one, above all in a glass. After one round, a harder search put some charge over 0.1 eV lower in r²SCAN in 18 of 70 random defects, by 0.55 eV on average (19% of those formation energies) and up to 1.3. After two, a third round did so in 8 of 50 others, by 0.47 eV on average (23% of those formation energies) and up to 1.0. A state with fewer than two unpaired electrons had our DFT code's light search for lower electronic states, and its standard one lowered none of 180 such states. In 139 defects, VASP's r²SCAN levels on the same structures differed by 0.02 eV on average (0.8% of the first layer's HSE06 gap).", "notes": ["None of the other charges that were tried gave HSE06 a deep level in that range. This cell can't show a shallow level.", "In HSE06 the valence band of amorphous Al₂O₃ reaches into the gap of amorphous InGaZnO₄, to 0.12 eV, so a level or a Fermi level under that lies in that band."], "conventions": "Edges, levels and orbitals count from each functional's own valence edge of amorphous InGaZnO₄, where that layer comes nearest to the defect. A formation energy has the Fermi level there, and exchanges atoms with grey Sn and α-Ga. A solid element has its r²SCAN structure, a dense k-mesh, and no spin unless it's Cr, Mn, Fe, Co or Ni. A hybrid's energy for a metal is a doubtful zero, as the program often warned there of an unstable state, and its search lowered Co and Ni by 0.1 to 0.3 eV an atom. Atoms keep their numbers in the clean stack. The near atoms' places count from the defect's centre, with z across the layers. Each is at its periodic image nearest that, so a bond may cross the cell's edge. An IAO charge is an atom's charge in our DFT code's intrinsic atomic orbitals.", "the_site_in_the_clean_stack_in_HSE06": {"atoms": [{"atom": "Ga5", "bonds_angstrom": ["O 1.866", "O 1.932", "O 1.935", "O 2.015", "O 2.097"], "iao_charge": 1.09}]}, "band_edges_eV": {"HSE06": {"amorphous InGaZnO₄": {"valence": 0.0, "conduction": 2.62}, "amorphous Al₂O₃": {"valence": 0.12, "conduction": 5.56}}, "HISS": {"amorphous InGaZnO₄": {"valence": 0.0, "conduction": 3.55}, "amorphous Al₂O₃": {"valence": 0.05, "conduction": 6.56}}, "TASK": {"amorphous InGaZnO₄": {"valence": 0.0, "conduction": 2.47}, "amorphous Al₂O₃": {"valence": 0.01, "conduction": 6.13}}, "r²SCAN": {"amorphous InGaZnO₄": {"valence": 0.0, "conduction": 1.51}, "amorphous Al₂O₃": {"valence": 0.09, "conduction": 4.46}}}, "lowest held charges as the Fermi level rises through the gap of amorphous InGaZnO₄": {"HSE06": ["+1"], "HISS": ["+1"], "TASK": ["+1"], "r²SCAN": ["+1"]}, "charge_states": [{"charge": "+1", "formation_energy_eV": {"HSE06": -1.82, "HISS": -2.43, "r²SCAN": -1.01}, "in_HSE06": {"net_spin_moment_mu_B": 0, "atoms": [{"atom": "Sn271", "bonds_angstrom": {"O257": 2.036, "O135": 2.044, "O93": 2.06, "O121": 2.066, "O96": 2.139, "O89": 2.149}, "iao_charge": 1.76}, {"atom": "In22", "bonds_angstrom": {"O231": 2.065, "O203": 2.081, "O131": 2.13, "O64": 2.16, "O77": 2.237}, "iao_charge": 1.25, "iao_charge_in_the_clean_stack": 1.23}, {"atom": "O65", "bonds_angstrom": {"Ga19": 1.814, "Zn46": 1.939, "In35": 2.238}, "bond_angles_degrees": [101.5, 123.3, 134.9], "iao_charge": -0.99, "iao_charge_in_the_clean_stack": -0.95}, {"atom": "In26", "bonds_angstrom": {"O80": 2.046, "O198": 2.119, "O69": 2.12, "O76": 2.221, "O214": 2.356, "O87": 2.491}, "iao_charge": 1.25, "iao_charge_in_the_clean_stack": 1.21}, {"atom": "O93", "bonds_angstrom": {"Ga9": 1.899, "Zn48": 1.99, "Sn271": 2.06}, "bond_angles_degrees": [100.1, 101.9, 131.0], "iao_charge": -0.96, "iao_charge_in_the_clean_stack": -0.95}, {"atom": "In37", "bonds_angstrom": {"O203": 2.063, "O261": 2.102, "O242": 2.116, "O68": 2.209, "O218": 2.417}, "iao_charge": 1.2, "iao_charge_in_the_clean_stack": 1.18}, {"atom": "O100", "bonds_angstrom": {"Ga15": 1.808, "Zn57": 2.012, "Zn45": 2.036}, "bond_angles_degrees": [99.8, 103.6, 141.4], "iao_charge": -1.06, "iao_charge_in_the_clean_stack": -1.0}, {"atom": "In39", "bonds_angstrom": {"O102": 2.059, "O70": 2.096, "O218": 2.103, "O261": 2.208, "O117": 2.23}, "iao_charge": 1.24, "iao_charge_in_the_clean_stack": 1.25}], "new_bonds_angstrom": {"In21–O72": 2.38, "In26–O87": 2.49, "In37–O218": 2.42, "In39–O117": 2.23, "O89–Sn271": 2.15, "O93–Sn271": 2.06, "O96–Sn271": 2.14, "O121–Sn271": 2.07, "O135–Sn271": 2.04, "Al187–O249": 1.92, "O257–Sn271": 2.04}, "broken_bonds_angstrom": {"In22–O65": 3.07, "In26–O93": 3.37, "In37–O100": 3.02, "In39–O72": 3.24, "O97–Al187": 2.6}, "largest_move_of_a_host_atom_angstrom": {"within 5 Å": 0.98, "beyond": 0.74}, "included_correction_for_periodic_images_eV": 0.02, "near_atoms_angstrom": {"Sn271": [0.0, 0.0, 0.0], "O257": [-2.03, 0.13, 0.1], "O135": [-0.19, 1.98, -0.46], "O93": [2.06, -0.09, 0.05], "O121": [0.32, 0.32, 2.02], "O96": [-0.07, -2.14, 0.08], "O89": [0.53, -0.86, -1.9], "Ga9": [2.35, -1.72, -0.87], "Zn48": [2.44, 0.44, 1.94], "Al143": [-0.23, -2.66, -1.77], "Al160": [0.59, 0.42, -3.14], "In32": [-2.3, 2.3, -0.05], "Zn58": [-0.97, -0.66, 3.1], "Al181": [0.66, 2.92, -1.65], "O118": [-1.94, -1.95, -2.11], "O194": [1.65, 1.76, -2.55], "O256": [-1.6, 2.44, 1.99], "Ga19": [-0.09, -3.26, 1.5], "O76": [3.79, 2.02, 1.38], "O131": [1.3, -3.43, 2.68], "Zn45": [2.95, -2.52, 2.39], "O80": [-4.45, 2.46, 0.01], "O214": [4.35, 2.23, -1.44], "O65": [-0.34, -5.01, 1.07], "O69": [-4.95, -0.25, -1.41], "O198": [-5.03, -0.91, 1.16], "O231": [0.22, 4.14, 3.27], "Zn46": [0.83, -5.2, -0.47], "In26": [5.29, 0.86, 0.23], "In35": [-1.57, 4.59, 2.31], "O87": [-4.83, 1.32, 2.51], "O77": [2.93, 5.06, 1.53], "O100": [4.18, -3.86, 3.31], "In22": [1.7, -5.42, 3.33], "O64": [0.71, -4.45, 4.99], "Ga15": [4.48, -5.1, 2.03], "Zn57": [5.15, -2.64, 4.57], "O203": [2.98, 4.8, 4.77], "O242": [3.78, -2.89, 6.06], "In37": [4.0, -4.99, 6.1], "O68": [-4.95, 5.29, 5.68], "O261": [2.41, -4.99, 7.48], "O70": [1.97, -3.58, 9.63], "O218": [4.94, -4.39, 8.24], "In39": [3.38, -5.12, 9.46], "O102": [3.8, 4.02, 10.22], "O117": [4.13, -4.33, 11.41]}}, "change of HSE06's formation energy in a cell of twice the area, eV": 0.11, "higher_forms_without_the_electronic_search": {"r²SCAN": [{"eV_higher": 0.06, "net_spin_moment_mu_B": 0, "new_bonds_angstrom": {"In26–O87": 2.5, "O89–Sn271": 2.15, "O93–Sn271": 2.08, "O96–Sn271": 2.15, "O121–Sn271": 2.06, "O135–Sn271": 2.05, "Al187–O249": 1.93, "O257–Sn271": 2.04}, "broken_bonds_angstrom": {"In26–O93": 3.31, "O97–Al187": 2.61}}, {"eV_higher": 0.2, "net_spin_moment_mu_B": 0, "new_bonds_angstrom": {"In37–O218": 2.45, "In39–O117": 2.24, "O89–Sn271": 2.08, "O96–Sn271": 2.1, "O121–Sn271": 2.03, "O135–Sn271": 2.02, "O257–Sn271": 1.98}, "broken_bonds_angstrom": {"In22–O65": 3.07, "In37–O100": 2.79, "In39–O72": 3.2}}]}}], "charges_tried_and_not_held": {"HSE06": {"0": "an electron lay in the stack's own empty states, wholly or in part"}, "r²SCAN": {"0": "an electron lay in the stack's own empty states, wholly or in part"}}, "agreement_of_the_functionals": {"formation_energies_of_one_sign": "1 of 1"}, "run_times": ["r²SCAN relaxation in our DFT code (270 atoms): 71 s on 16 vCPUs (AMD EPYC).", "search of the defect's forms with the learned potential PET-MAD, 2 runs (270 atoms): 171 to 399 s each on 16 vCPUs (Intel Xeon).", "r²SCAN single point with a search for lower states in our DFT code (270 atoms): 135 s on 16 vCPUs (AMD EPYC).", "r²SCAN rough single points on the proposed forms in our DFT code, 3 runs (270 atoms): 116 to 173 s each on 16 vCPUs (AMD EPYC 9755, Intel Xeon 6975P-C).", "r²SCAN relaxation in our DFT code, 11 runs (270 atoms): 14 to 27 s each on one H100.", "relaxations with a learned potential, and not DFT, 2 runs (270 atoms): 7 to 15 s each on one shared H100.", "r²SCAN single point with a search for lower states in our DFT code (270 atoms): 20 s on one H100.", "HSE06 relaxation in our DFT code (270 atoms): 19 s on one H200.", "HSE06 single point with a search for lower states in our DFT code (270 atoms): 35 s on one H200.", "HSE06 relaxation in our DFT code, 3 runs (270 to 540 atoms): 18 to 40 s each on one H100.", "HSE06 single point with a search for lower states in our DFT code (270 atoms): 41 s on one H100.", "HISS single point with a search for lower states in our DFT code, 2 runs (270 atoms): 59 to 63 s each on one H100.", "TASK single point with a search for lower states in our DFT code (270 atoms): 16 s on one H100.", "TASK single point with a search for lower states in our DFT code (270 atoms): 129 s on 16 vCPUs (AMD EPYC).", "HSE06 relaxation in our DFT code (540 atoms): 555 s on 60 vCPUs (Intel Xeon)."]}